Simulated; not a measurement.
{"formula": "ZnGeAs2", "space_group": "I-42d", "property": "spin–orbit splittings at the band edges", "method": {"name": "r²SCAN with spin–orbit coupling", "program": "dft", "known_error": "In our tests on 11 semiconductors with no atom heavier than tellurium, r²SCAN's split-off energies were typically 5% under the measured ones (in Carrier and Wei, arXiv:cond-mat/0403409), while its gaps are usually too narrow, and its spin splittings have had only one test against measurement (Sakano et al., arXiv:1205.3005)."}, "notes": ["The bands, and so the gap, were made self-consistent with spin–orbit coupling, with no atom moved."], "caution": "Some of these results are doubtful; see the notes after them.", "values": {"r²SCAN_gap_without_the_coupling_eV": 0.6, "r²SCAN_gap_with_the_coupling_eV": 0.53, "valence_top_at": "Γ", "conduction_bottom_at": "Γ", "valence_split_off_energy_eV": 0.3, "valence_spin_splitting_meV": 1, "valence_spin_splitting_coefficient_α_eV_Å": 0.18, "conduction_spin_splitting_meV": 0, "conduction_spin_splitting_coefficient_α_eV_Å": "under 0.05"}, "measured": ["The measured band gap is about 1.15 eV, at an unstated temperature, by optical absorption and transmission, on an epitaxial film, taken here to be of the form with space group I-42d (Solomon et al., Journal of Applied Physics, 1989).", "A measured gap includes the effects of vibrations and of spin–orbit coupling, which usually narrow it, and an optical one is lower again by the exciton's binding. Where the gap is indirect, a value that isn't said to be direct or indirect may be the lowest direct gap.", "Measured: band gap 1.15 eV.", "Measured: band gap 1.15 eV (chalcopyrite, 300 K)."], "structure": {"cell": {"a": 5.672, "c": 11.203}, "sites": [["Zn", "4a", 0, 0, 0], ["Ge", "4b", 0, 0, 0.5], ["As", "8d", 0.2509, 0.25, 0.125]], "relaxed_in": "r²SCAN", "starting_structure": "a measured one from the Crystallography Open Database"}, "ground_state": {"method": "r²SCAN", "program": "dft", "energy_above_hull_meV_per_atom": 0, "magnetic_order": "none"}, "notes_on_the_results": {"notes": ["r²SCAN's gap with the coupling, 0.53 eV, is well under HSE06's with spin–orbit coupling, 0.97, which can make the spin splittings many times too large.", "Without the coupling, the valence edge at Γ has three levels within 86 meV. With it, the second pair of levels there lies 60 meV lower than the first, and the third 340 meV lower. That fits one threefold level which the crystal field has split, with a split-off energy of 303 meV, though the levels' orbitals weren't examined.", "Without the coupling, the conduction edge isn't a threefold level that lies clear of the other bands, so it gets no split-off energy.", "Spins at the valence edge: the band's two branches lie 1.4 meV apart. The edge lies 0.004 Å⁻¹ from Γ, where time reversal makes them meet, and under 1 meV higher than the band there. Near Γ they part by 2αk, with a linear coefficient α of 0.18 eV Å across [0 0 1] and next to nothing along it. The spins turn the opposite way to k as k goes round the point, in Dresselhaus's pattern. Their component along any one axis makes up at most 50% of their squared length, with each direction of k weighted by its splitting squared.", "Spins at the conduction edge: the band's two branches lie within 1 meV of each other. Near Γ they have no splitting that is linear in k, or one with a coefficient under 0.05 eV Å.", "The remaining notes are on the crystal's structure and ground state.", "Only estimates put some other structures of this formula higher, so one may still be lower. They rest partly on a stored DFT result in the DFT code's r²SCAN+rVV10, shifted by a fit to the scale of the DFT code's r²SCAN, and partly on a structure that a learned potential relaxed, and DFT didn't.", "At its size, the gap in r²SCAN is typically 20 to 40% too narrow, by our tests, and can be under half the real one."]}, "run_times": {"this_property": ["r²SCAN+SOC single point with band energies (8 atoms, 75 k-points, with a search for the band edges): 88 s on 16 vCPUs (Intel Xeon)."]}}